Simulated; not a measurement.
{"formula": "Sc2PdB6", "space_group": "Pbam", "property": "Bader charges", "method": {"name": "r²SCAN, with Bader's analysis of the density", "program": "our DFT code", "known_error": "In our tests on over 100 crystals, our DFT code's and VASP's mean charges of an element differed by 0.01 e in the median, and by about 0.3 e at most, in perchlorates, where our DFT code's match a calculation with all the electrons."}, "notes": ["Sites are numbered by element in the order of the structure's list, and are given only where an element's atoms differ by 0.05 e or more.", "A Bader charge is not an oxidation state: in a salt it's usually smaller, and in an alloy it also counts how the atoms share the space.", "Our own script averages the atoms' charges, and gives any maximum of the density on a bond between two like atoms of a non-metal or metalloid to those atoms.", "Electrons between the atoms, as in an electride, count as an atom's unless the density has a maximum there."], "values": {"mean_charges_e": {"Sc": 1.65, "Pd": -0.21, "B": -0.52}, "charges_of_unlike_sites_e": {"Sc1": 1.61, "Sc2": 1.69, "B1": -0.48, "B2": -0.39, "B3": -0.7, "B4": -0.51, "B5": -0.47, "B6": -0.55}, "mean_basin_volumes_Å3": {"Sc": 9.5, "Pd": 14.3, "B": 9.1}}, "structure": {"cell": {"a": 8.939, "b": 11.227, "c": 3.503}, "sites": [["Sc", "4g", 0.0545, 0.1272, 0], ["Sc", "4g", 0.177, 0.4148, 0], ["Pd", "4g", 0.1434, 0.6811, 0], ["B", "4h", 0.0185, 0.2877, 0.5], ["B", "4h", 0.0543, 0.5622, 0.5], ["B", "4h", 0.1009, 0.9734, 0.5], ["B", "4h", 0.1355, 0.8213, 0.5], ["B", "4h", 0.2004, 0.2417, 0.5], ["B", "4h", 0.2477, 0.0772, 0.5]], "relaxed_in": "r²SCAN", "starting_structure": "a calculated one from the Open Quantum Materials Database"}, "ground_state": {"method": "r²SCAN", "program": "our DFT code", "energy_above_hull_meV_per_atom": 18, "magnetic_order": "none"}, "run_times": {"this_property": ["Our DFT code, r²SCAN single point with Bader charges (36 atoms, 240 k-points): 30 s on 16 vCPUs (AMD EPYC)."]}}